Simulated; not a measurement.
{"formula": "Pb3Ga3SbSi2O14", "space_group": "P321", "property": "lattice thermal conductivity", "of": {"temperature_K": 300}, "method": {"name": "harmonic phonons by finite displacements in r²SCAN", "program": "Our DFT code for the forces and phonopy 4.13 for the interpolation, with our own scripts for the force constants and sums", "known_error": "In our tests of r²SCAN, 11 of 136 crystals with a measured structure had an imaginary mode, and in 7 crystals whose lowest mode was at 20i to 73i cm⁻¹, VASP's lay within 9 cm⁻¹ of it."}, "notes": ["The vibrations are calculated without spin–orbit coupling, which can shift them with such heavy atoms.", "The remaining notes are on the crystal's structure and ground state.", "The gap in r²SCAN is typically 20 to 30% too narrow, by our tests.", "With spin–orbit coupling a gap in r²SCAN is usually too narrow, so it needn't be nearer the real one than the gap without."], "caution": "Some of these results are doubtful; see the notes after them.", "values": {"conductivity_W_per_m_K": null}, "structure": {"cell": {"a": 8.362, "c": 5.095}, "sites": [["Pb", "3e", 0.4248, 0, 0], ["Ga", "3f", 0.7469, 0, 0.5], ["Sb", "1a", 0, 0, 0], ["Si", "2d", "1/3", "2/3", 0.4724], ["O", "2d", "1/3", "2/3", 0.7867], ["O", "6g", 0.0938, 0.2198, 0.7706], ["O", "6g", 0.173, 0.7013, 0.3426]], "relaxed_in": "r²SCAN", "starting_structure": "a calculated one from the Materials Cloud three-dimensional crystals database, as copied in the data set Massive Atomic Diversity"}, "ground_state": {"method": "r²SCAN", "program": "our DFT code", "energy_above_hull_meV_per_atom": 0, "magnetic_order": "none"}, "notes_on_the_results": {"notes": ["No conductivity was calculated, since the Boltzmann equation needs every phonon to be real.", "There are imaginary modes at 4 of the 4 wavevectors that were calculated. The lowest calculated mode is 32i cm⁻¹ at M. It has 75% of its kinetic energy on Pb and 20% on O, and moves the atoms mostly perpendicular to c. O moves furthest. So the crystal would distort at 0 K, unless zero-point motion prevents it. Heat can make such a structure stable, which harmonic phonons can't show."]}, "run_times": {"this_property": ["Our DFT code, r²SCAN single point (23 atoms, 72 k-points): 25 s on 4 vCPUs (AMD EPYC).", "Our DFT code, r²SCAN single point, 109 runs: from 11 s (23 atoms, 72 k-points) to 38 s (46 atoms, 36 k-points) on 16 vCPUs (AMD EPYC), summing to 46 min.", "Our DFT code, r²SCAN DFPT permittivity and Born charges with their ground state (23 atoms, 36 k-points, further k-points of its own for the field's response): 15 s on 16 vCPUs (AMD EPYC).", "phonopy, phonon spectrum and thermal properties from given force constants (23 atoms): 9 s on 4 vCPUs (AMD EPYC).", "phonopy, phonon density of states from given force constants (23 atoms): 5 s on 4 vCPUs (AMD EPYC).", "Together these used 12 vCPU-hours."]}}